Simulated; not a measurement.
{"formula": "NbSb3O8", "space_group": "Pc", "property": "elastic stiffness", "method": {"name": "r²SCAN, from the stresses under strains of about 1% with the atoms relaxed, at 0 K", "program": "dft", "known_error": "In our tests of r²SCAN on semiconductors and insulators without moments, the bulk modulus was typically 6% from the measured one (167 crystals), and the shear modulus 4%, mostly too high (57)."}, "notes": ["The constants are the independent ones, in Voigt's notation, with x along a and y in the plane of a and b.", "The first three moduli are a polycrystal's, as Hill's means of Reuss's and Voigt's bounds, and they give the sound speeds and the Debye temperature. The hydrostatic bulk modulus is a single crystal's, in the limit of zero pressure. The minimum conductivity is Cahill's estimate of what vibrations alone would carry in the same solid fully disordered, at high temperature, and isn't the crystal's.", "An elastically stable crystal can still have unstable vibrations.", "The values leave out spin–orbit coupling.", "The remaining notes are on the crystal's structure and ground state.", "The gap in r²SCAN is typically 20 to 30% too narrow, by our tests."], "caution": "The crystal's structure or ground state is in some doubt; see the notes after the results.", "values": {"bulk_modulus_GPa": 90.8, "shear_modulus_GPa": 64.8, "young_modulus_GPa": 157, "poisson_ratio": 0.21, "elastically_stable": true, "elastic_constants_GPa": {"C11": 149, "C12": 61.1, "C13": 42.7, "C22": 204, "C23": 28.6, "C33": 203, "C44": 57.5, "C55": 41.0, "C66": 104, "C15": -0.8, "C25": 9.8, "C35": -0.8, "C46": 0.0}, "density_g_per_cm3": 6.08, "hydrostatic_bulk_modulus_GPa": 90.3, "bulk_modulus_bounds_GPa": [90.3, 91.3], "shear_modulus_bounds_GPa": [60.8, 68.8], "universal_anisotropy_index": 0.67, "bulk_over_shear_modulus": 1.4, "young_moduli_along_x_y_z_GPa": [125, 176, 190], "linear_compressibilities_along_x_y_z_per_TPa": [4.4, 3.11, 3.57], "longitudinal_sound_speed_km_per_s": 5.4, "transverse_sound_speed_km_per_s": 3.26, "mean_sound_speed_km_per_s": 3.61, "debye_temperature_K": 453, "minimum_lattice_thermal_conductivity_W_per_m_K": 1.2}, "structure": {"cell": {"a": 4.893, "b": 5.511, "c": 12.837, "beta": 112.31}, "sites": [["Nb", "2a", 0, 0.1232, 0], ["Sb", "2a", 0.2885, 0.2167, 0.7496], ["Sb", "2a", 0.5149, 0.3792, 0.5067], ["Sb", "2a", 0.7061, 0.2745, 0.2558], ["O", "2a", 0.1741, 0.3951, 0.9601], ["O", "2a", 0.2442, 0.1072, 0.4571], ["O", "2a", 0.3276, 0.0998, 0.1641], ["O", "2a", 0.4995, 0.3991, 0.6649], ["O", "2a", 0.5128, 0.4291, 0.3523], ["O", "2a", 0.6865, 0.0697, 0.8525], ["O", "2a", 0.7651, 0.3306, 0.0603], ["O", "2a", 0.8597, 0.1683, 0.5649]], "relaxed_in": "r²SCAN", "starting_structure": "a calculated one from the Materials Project"}, "ground_state": {"method": "r²SCAN", "program": "dft", "energy_above_hull_meV_per_atom": 3, "magnetic_order": "none"}, "notes_on_the_results": {"notes": ["The remaining notes are on the crystal's structure and ground state.", "Learned potentials relaxed some other structures of this formula and put them higher, and DFT didn't calculate them, so one may still be lower."]}, "run_times": {"this_property": ["r²SCAN relaxation in a fixed cell for the elastic constants, 9 runs (24 atoms, 60 k-points): from 26 s (6 steps) to 80 s (8 steps) on 16 vCPUs (AMD EPYC), summing to 7.3 min."]}}